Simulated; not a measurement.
{"material": "amorphous SiO₂/largely crystalline HfO₂ with an oxide layer of 75% Li and 25% Ga", "family": "dipole layers between amorphous silica and largely crystalline hafnia", "design": {"dopant": "Li", "codopant": "Ga", "share": 25}, "added_cations_1e14_per_cm2": {"Ga": 1.81, "Li": 5.44}, "method": "Learned potentials made this structure. NEP89 quenched the two films, and PET-MAD relaxed them, and then, with every mass set to 25 u, melted the middle of the stack at 5000 K, held it at 3200 K for 4.5 ps, cooled it to 1400 K in 9 ps and then to 100 K, and relaxed it. r²SCAN at 500 eV (PAW, Γ point, dipole correction) then relaxed it for up to 12 steps, towards 0.12 eV/Å. Atoms tagged 0 stayed where the potentials put them, and those tagged 2 moved as one body. The undoped stacks' and crystalline oxides' values were calculated beforehand in the DFT code, with the same PAW files. A threshold shift is the vacuum step of a blank, which is the same stack with a layer of HfO₂, less this stack's.", "check_against_measurements": "This method missed its check: for six elements, differences between mean shifts were 0.32 V off, where 0.25 was allowed and predicting no change gives 0.44. That supports a large change's direction, and not its size. The other quantities are unchecked. No measured shift was compared for Ga. No measured shift was compared for Li.", "limits": "There is no silicon channel, gate metal or fixed charge, and the layer was put at the interface by hand. The potentials have no explicit long-range electrostatics. PET-MAD's energies favour large dipoles more than r²SCAN's do, so it probably exaggerates differences between layers. The slab's free faces can set its gap. The melt's height is fixed by an assumed volume for each oxide, which the added thickness mostly repeats.", "note": "This is one small glass. Its step scatters from glass to glass by 0.6 to 1.2 V, depending on the layer, so only the mean of many is a prediction. A state's shares are as the DFT code divides it among the atoms, and another division would give other shares.", "zero_of_the_shifts": "The blank only adds HfO₂ to HfO₂, which should shift nothing, yet its vacuum step lies 0.26 ± 0.05 V from that of the stack with no layer, for an unknown cause. So the zero of these shifts is unsure by about that much, and those from the blank were mostly more negative than the measured ones.", "threshold_shift_of_all_cells_V": {"mean": -0.715, "standard_error": 0.075, "cells": 126, "mean_from_the_stack_with_no_layer": -0.449}, "r2SCAN": {"vacuum_step_hafnia_less_silica_eV": 0.062, "slab_gap_eV": 3.562, "highest_filled_state_shares": {"O": 0.93, "Si": 0.04, "Hf": 0.0, "Ga": 0.0, "Li": 0.02}, "lowest_empty_state_shares": {"O": 0.65, "Si": 0.27, "Hf": 0.01, "Ga": 0.05, "Li": 0.02}, "threshold_shift_V": -1.48, "largest_force_left_eV_per_angstrom": 0.106, "dopants": {"Ga": {"effective_coordination_number": 3.89, "oxygen_bond_angstrom": 1.854, "share_of_its_oxygens_on_Si": 0.88, "share_of_its_oxygens_on_Hf": 0.25}, "Li": {"effective_coordination_number": 3.31, "oxygen_bond_angstrom": 1.963, "share_of_its_oxygens_on_Si": 0.58, "share_of_its_oxygens_on_Hf": 0.58}}, "Si_O_Si_bridges": 40, "oxygens_on_one_Si": 15, "O_O_bonds": 0}, "structure_from_the_learned_potentials": {"cell_angstrom": [10.5, 10.5, 28.0], "elements": "O O O O O O Si O O O O O Si Si O O Si O O Si O O Si Si O O O Si O Si Si O O O O O Si O O O Si O O Si Si Si O Si Si Si Si Si O O Si Si O O O O O Si O O Si O O O O O O O Hf O Hf Hf O Hf Hf Hf O Hf O O O O O O O Hf Hf O Hf Hf O O O O Hf O O O Hf O O O O Hf O O O O O Hf O O O Hf Hf Hf O Hf O O O Hf Hf O O O O O O O O O O Hf Hf O O O Hf O Ga O Li Li O Li Li Li Li O O O O Ga", "tags": "11011101000011110100001111110101011001101010001011111001111110011000000121112121222212212121211121221121211211122111211112222122112212222121112211111111111111", "positions_angstrom": [[7.035, 4.469, 10.967], [4.079, 0.167, 15.316], [5.738, 10.232, 6.372], [3.383, 5.117, 17.72], [0.857, 2.16, 12.504], [4.55, 1.063, 10.679], [6.43, 6.566, 7.6], [0.287, 4.777, 12.961], [1.25, 0.537, 7.485], [0.655, 1.933, 5.364], [3.642, 8.702, 6.81], [6.142, 5.999, 9.122], [3.602, 4.426, 14.565], [6.517, 5.989, 10.695], [10.051, 1.338, 9.161], [3.757, 2.782, 14.324], [0.728, 7.141, 8.001], [2.199, 1.637, 9.653], [9.621, 7.134, 5.454], [8.644, 1.46, 8.339], [10.139, 5.967, 7.758], [3.02, 0.403, 5.692], [3.93, 6.619, 12.535], [7.973, 7.889, 14.849], [7.039, 9.608, 11.247], [7.388, 1.988, 11.847], [7.713, 7.04, 11.042], [10.22, 3.358, 12.548], [0.461, 9.756, 5.259], [1.236, 0.894, 13.534], [0.999, 1.764, 8.521], [2.822, 7.143, 11.471], [2.16, 6.698, 7.348], [1.228, 7.502, 9.502], [3.598, 5.118, 13.08], [4.944, 6.432, 6.886], [1.363, 0.512, 5.868], [7.744, 2.471, 9.276], [5.361, 0.82, 13.265], [7.773, 0.113, 8.113], [3.431, 0.461, 9.707], [8.379, 9.39, 5.942], [7.854, 0.738, 14.218], [7.14, 9.61, 7.0], [4.124, 10.233, 6.749], [3.674, 7.267, 7.521], [2.786, 0.731, 13.029], [10.28, 2.947, 6.349], [2.702, 7.904, 10.079], [8.112, 8.494, 11.608], [10.219, 8.634, 12.958], [7.9, 3.13, 10.749], [9.454, 3.413, 11.112], [0.056, 8.493, 7.405], [9.87, 8.713, 5.953], [4.024, 1.189, 14.033], [9.729, 8.69, 11.366], [0.381, 7.429, 13.751], [10.266, 4.753, 16.014], [8.519, 8.444, 13.295], [0.397, 10.057, 13.232], [9.252, 5.818, 6.402], [8.962, 2.128, 6.887], [5.318, 6.4, 11.682], [7.693, 2.166, 13.633], [9.746, 4.379, 5.758], [3.961, 7.389, 9.116], [6.796, 8.162, 7.663], [7.65, 5.815, 6.807], [4.055, 0.388, 8.243], [0.745, 3.134, 7.665], [2.816, 9.537, 10.185], [5.174, 6.682, 21.211], [8.798, 4.226, 18.547], [4.776, 8.634, 15.27], [6.981, 2.949, 18.503], [5.173, 2.798, 22.684], [6.887, 8.415, 18.534], [3.423, 4.094, 22.314], [1.64, 0.824, 17.094], [1.674, 2.799, 22.686], [6.925, 9.346, 22.312], [10.424, 0.316, 20.926], [6.923, 2.845, 20.73], [8.61, 1.709, 19.126], [5.176, 8.051, 22.682], [5.173, 10.491, 22.736], [6.403, 7.818, 14.508], [3.422, 2.844, 20.729], [1.516, 5.608, 17.079], [3.424, 9.345, 22.312], [8.631, 6.872, 19.026], [6.921, 4.095, 22.314], [10.288, 2.905, 18.704], [5.179, 6.93, 19.057], [5.324, 4.158, 18.759], [3.424, 0.317, 20.922], [8.547, 9.423, 18.699], [8.672, 6.681, 21.212], [10.427, 8.095, 20.725], [4.044, 7.452, 16.709], [3.105, 9.918, 17.629], [10.424, 9.342, 22.313], [1.664, 1.727, 19.052], [3.425, 5.567, 20.925], [0.496, 9.84, 17.701], [5.122, 1.738, 19.144], [1.673, 6.681, 21.21], [6.733, 3.334, 14.058], [8.478, 6.292, 14.906], [6.048, 9.484, 16.692], [8.674, 8.05, 22.683], [8.673, 10.492, 22.741], [4.932, 0.519, 17.524], [1.309, 4.223, 18.458], [4.909, 4.909, 15.404], [10.425, 2.842, 20.732], [10.24, 8.28, 18.595], [8.626, 5.74, 17.205], [3.402, 3.3, 18.685], [5.212, 9.531, 19.006], [5.175, 1.432, 21.211], [3.425, 8.094, 20.727], [1.673, 5.24, 22.737], [5.173, 5.241, 22.738], [5.319, 5.626, 17.32], [1.674, 1.431, 21.214], [8.675, 2.8, 22.687], [3.937, 7.73, 13.69], [6.538, 1.707, 16.984], [8.67, 5.241, 22.74], [6.922, 5.567, 20.924], [1.765, 7.219, 18.887], [6.927, 8.095, 20.726], [1.673, 8.049, 22.681], [6.926, 0.319, 20.924], [1.675, 10.49, 22.739], [3.586, 8.232, 18.616], [10.423, 4.095, 22.316], [3.424, 2.056, 17.14], [7.009, 4.404, 16.883], [6.93, 6.926, 17.11], [8.676, 1.432, 21.215], [10.421, 5.567, 20.926], [6.053, 0.576, 11.646], [9.221, 2.855, 13.707], [10.251, 2.787, 15.458], [7.518, 10.455, 15.777], [1.247, 1.263, 15.076], [6.724, 5.112, 14.476], [9.257, 0.359, 17.787], [6.078, 3.13, 15.715], [2.609, 2.2, 11.604], [2.25, 4.926, 15.307], [10.346, 1.866, 17.062], [8.601, 8.855, 15.898], [10.411, 6.922, 17.117], [10.284, 5.776, 14.397]]}, "structure_after_r2SCAN": {"cell_angstrom": [10.5, 10.5, 28.0], "elements": "O O O O O O Si O O O O O Si Si O O Si O O Si O O Si Si O O O Si O Si Si O O O O O Si O O O Si O O Si Si Si O Si Si Si Si Si O O Si Si O O O O O Si O O Si O O O O O O O Hf O Hf Hf O Hf Hf Hf O Hf O O O O O O O Hf Hf O Hf Hf O O O O Hf O O O Hf O O O O Hf O O O O O Hf O O O Hf Hf Hf O Hf O O O Hf Hf O O O O O O O O O O Hf Hf O O O Hf O Ga O Li Li O Li Li Li Li O O O O Ga", "tags": "11011101000011110100001111110101011001101010001011111001111110011000000121112121222212212121211121221121211211122111211112222122112212222121112211111111111111", "positions_angstrom": [[6.966, 4.443, 10.945], [3.916, 0.18, 15.317], [5.738, 10.232, 6.372], [3.149, 5.136, 17.718], [0.821, 2.253, 12.525], [4.511, 1.072, 10.69], [6.43, 6.566, 7.6], [0.056, 4.846, 12.976], [1.25, 0.537, 7.485], [0.655, 1.933, 5.364], [3.642, 8.702, 6.81], [6.142, 5.999, 9.122], [3.412, 4.433, 14.577], [6.441, 5.961, 10.715], [10.051, 1.332, 9.152], [3.604, 2.793, 14.337], [0.728, 7.141, 8.001], [2.192, 1.646, 9.645], [9.621, 7.134, 5.454], [8.644, 1.46, 8.339], [10.139, 5.967, 7.758], [3.02, 0.403, 5.692], [3.828, 6.579, 12.551], [7.812, 7.981, 14.868], [6.924, 9.604, 11.244], [7.301, 1.989, 11.857], [7.602, 7.031, 11.102], [10.116, 3.383, 12.568], [0.461, 9.756, 5.259], [1.113, 0.945, 13.536], [0.999, 1.764, 8.521], [2.772, 7.155, 11.462], [2.16, 6.698, 7.348], [1.216, 7.504, 9.496], [3.415, 5.091, 13.07], [4.944, 6.432, 6.886], [1.363, 0.512, 5.868], [7.723, 2.456, 9.268], [5.219, 0.876, 13.277], [7.773, 0.113, 8.113], [3.416, 0.469, 9.704], [8.379, 9.39, 5.942], [7.662, 0.728, 14.216], [7.14, 9.61, 7.0], [4.124, 10.233, 6.749], [3.674, 7.267, 7.521], [2.658, 0.73, 13.034], [10.28, 2.947, 6.349], [2.69, 7.91, 10.072], [7.996, 8.498, 11.633], [10.092, 8.686, 12.973], [7.833, 3.106, 10.75], [9.381, 3.388, 11.116], [0.056, 8.493, 7.405], [9.87, 8.713, 5.953], [3.879, 1.204, 14.048], [9.614, 8.682, 11.378], [0.245, 7.491, 13.788], [10.056, 4.806, 16.005], [8.397, 8.508, 13.31], [0.25, 10.13, 13.187], [9.252, 5.818, 6.402], [8.962, 2.128, 6.887], [5.212, 6.312, 11.69], [7.591, 2.17, 13.651], [9.746, 4.379, 5.758], [3.961, 7.389, 9.116], [6.796, 8.162, 7.663], [7.65, 5.815, 6.807], [4.055, 0.388, 8.243], [0.745, 3.134, 7.665], [2.794, 9.541, 10.156], [4.901, 6.748, 21.232], [8.568, 4.272, 18.54], [4.594, 8.658, 15.308], [6.742, 3.006, 18.514], [4.9, 2.864, 22.706], [6.631, 8.456, 18.558], [3.15, 4.16, 22.336], [1.402, 0.864, 17.129], [1.401, 2.864, 22.708], [6.652, 9.411, 22.333], [10.151, 0.381, 20.947], [6.65, 2.91, 20.751], [8.357, 1.765, 19.138], [4.903, 8.116, 22.704], [4.9, 10.556, 22.758], [6.253, 7.956, 14.498], [3.149, 2.909, 20.751], [1.298, 5.642, 17.089], [3.151, 9.41, 22.333], [8.363, 6.92, 19.035], [6.648, 4.16, 22.336], [10.044, 2.944, 18.722], [4.919, 6.979, 19.07], [5.087, 4.21, 18.779], [3.151, 0.382, 20.944], [8.285, 9.463, 18.724], [8.399, 6.746, 21.234], [10.154, 8.161, 20.747], [3.824, 7.483, 16.73], [2.869, 9.938, 17.587], [10.151, 9.408, 22.335], [1.412, 1.776, 19.066], [3.152, 5.633, 20.946], [0.266, 9.895, 17.796], [4.845, 1.796, 19.158], [1.4, 6.746, 21.231], [6.674, 3.374, 14.078], [8.285, 6.375, 14.909], [5.837, 9.517, 16.731], [8.401, 8.115, 22.704], [8.4, 10.557, 22.763], [4.693, 0.562, 17.557], [1.056, 4.273, 18.462], [4.718, 4.944, 15.394], [10.152, 2.908, 20.754], [9.984, 8.322, 18.621], [8.391, 5.791, 17.223], [3.165, 3.333, 18.705], [4.944, 9.58, 19.027], [4.902, 1.497, 21.233], [3.152, 8.159, 20.749], [1.4, 5.306, 22.759], [4.9, 5.306, 22.76], [5.078, 5.663, 17.338], [1.401, 1.496, 21.235], [8.402, 2.866, 22.708], [3.834, 7.668, 13.72], [6.286, 1.756, 17.002], [8.397, 5.306, 22.762], [6.649, 5.632, 20.946], [1.515, 7.258, 18.908], [6.654, 8.161, 20.748], [1.4, 8.115, 22.702], [6.653, 0.384, 20.945], [1.402, 10.556, 22.761], [3.328, 8.278, 18.634], [10.15, 4.16, 22.337], [3.177, 2.089, 17.155], [6.777, 4.45, 16.887], [6.689, 6.973, 17.107], [8.403, 1.498, 21.236], [10.148, 5.632, 20.948], [5.977, 0.581, 11.706], [9.148, 2.773, 13.702], [10.124, 2.847, 15.472], [7.322, 10.499, 15.822], [1.09, 1.282, 15.084], [6.578, 5.136, 14.56], [9.024, 0.407, 17.839], [5.91, 3.152, 15.71], [2.602, 2.234, 11.649], [2.048, 4.899, 15.312], [10.116, 1.911, 17.065], [8.455, 8.923, 15.925], [10.178, 6.957, 17.146], [10.085, 5.848, 14.417]]}, "run_times": ["melt and quench of 2 cells with the learned potential PET-MAD, 64 runs (158 atoms): 2,067 to 6,569 s each on 4 vCPUs (AMD EPYC, Intel Xeon).", "r²SCAN relaxation, 126 runs (158 atoms): 96 to 869 s each on 16 vCPUs (AMD EPYC, Intel Xeon).", "HSE06 single point, 4 runs (158 atoms): 362 to 880 s each on 16 vCPUs (AMD EPYC, Intel Xeon)."]}